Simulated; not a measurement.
{"formula": "Ba3SrMg2Te2O12", "space_group": "R3m", "property": "infrared spectrum", "method": {"name": "r²SCAN, from the harmonic vibrations at Γ and the Born charges", "program": "dft", "known_error": "In our tests of r²SCAN on 200 measured infrared and Raman lines of 41 crystals, half of the frequencies were within 1.6% and nine in ten within 7%, soft ones worst, but no intensity was compared with a measurement."}, "notes": ["By symmetry, the optical modes are 15A1 + 19E, seen in both Raman and infrared spectra; and 4A2, seen in neither.", "Only a few kinds of bond are examined in naming a mode's motion, so it may also stretch others.", "The lines are at their harmonic, transverse frequencies. Stability away from Γ wasn't calculated. Intensities are areas, averaged over directions and for a mole of the formula as it's written. A relative one has the largest as 100, and is null where symmetry forbids the line. Brackets give the direction of the field that is absorbed. Only the main shares of the kinetic energy are given.", "The values leave out spin–orbit coupling.", "The remaining notes are on the crystal's structure and ground state.", "The gap in r²SCAN is typically 20 to 30% too narrow, by our tests."], "structure": {"cell": {"a": 5.719, "c": 27.992}, "sites": [["Ba", "3a", 0, 0, 0], ["Ba", "3a", 0, 0, 0.2495], ["Ba", "3a", 0, 0, 0.4992], ["Sr", "3a", 0, 0, 0.7498], ["Mg", "3a", 0, 0, 0.1242], ["Mg", "3a", 0, 0, 0.6251], ["Te", "3a", 0, 0, 0.3753], ["Te", "3a", 0, 0, 0.8739], ["O", "9b", 0.1579, 0.8421, 0.8335], ["O", "9b", 0.1608, 0.8392, 0.336], ["O", "9b", 0.1739, 0.8261, 0.0815], ["O", "9b", 0.1741, 0.8259, 0.5807]], "relaxed_in": "r²SCAN", "starting_structure": "a calculated one from the Materials Project"}, "values": {"infrared_active_lines": 34, "strongest_line_cm-1": 643, "its_intensity_km_per_mol": 2497, "total_intensity_km_per_mol": 13277, "highest_polar_longitudinal_frequency_cm-1": 747, "lines": [{"frequency_cm-1": 84, "symmetry": "A2", "relative_intensity": null, "raman_active": false, "kinetic_energy": "O 100%"}, {"frequency_cm-1": 89, "symmetry": "E (⊥ c)", "relative_intensity": 1, "raman_active": true, "kinetic_energy": "Ba 42%, Sr 29%, Te 19%"}, {"frequency_cm-1": 97, "symmetry": "E (⊥ c)", "relative_intensity": 6, "raman_active": true, "kinetic_energy": "Sr 45%, Ba 28%, O 20%"}, {"frequency_cm-1": 112, "symmetry": "E (⊥ c)", "relative_intensity": 0, "raman_active": true, "kinetic_energy": "O 73%, Ba 23%"}, {"frequency_cm-1": 112, "symmetry": "A1 (∥ c)", "relative_intensity": 3, "raman_active": true, "kinetic_energy": "Sr 65%, Ba 29%"}, {"frequency_cm-1": 122, "symmetry": "E (⊥ c)", "relative_intensity": 7, "raman_active": true, "kinetic_energy": "Ba 64%, O 19%"}, {"frequency_cm-1": 123, "symmetry": "A1 (∥ c)", "relative_intensity": 2, "raman_active": true, "kinetic_energy": "Ba 74%, Sr 21%"}, {"frequency_cm-1": 126, "symmetry": "A1 (∥ c)", "relative_intensity": 1, "raman_active": true, "kinetic_energy": "Ba 93%"}, {"frequency_cm-1": 146, "symmetry": "E (⊥ c)", "relative_intensity": 26, "raman_active": true, "kinetic_energy": "Ba 56%, Te 22%, O 20%"}, {"frequency_cm-1": 150, "symmetry": "A1 (∥ c)", "relative_intensity": 19, "raman_active": true, "kinetic_energy": "Ba 54%, Te 25%, O 19%"}, {"frequency_cm-1": 162, "symmetry": "E (⊥ c)", "relative_intensity": 9, "raman_active": true, "kinetic_energy": "Ba 37%, O 32%, Te 30%"}, {"frequency_cm-1": 184, "symmetry": "A2", "relative_intensity": null, "raman_active": false, "kinetic_energy": "O 100%"}, {"frequency_cm-1": 188, "symmetry": "E (⊥ c)", "relative_intensity": 0, "raman_active": true, "kinetic_energy": "O 88%"}, {"frequency_cm-1": 194, "symmetry": "A1 (∥ c)", "relative_intensity": 0, "raman_active": true, "kinetic_energy": "Te 72%, O 25%"}, {"frequency_cm-1": 268, "symmetry": "A2", "relative_intensity": null, "raman_active": false, "kinetic_energy": "O 100%"}, {"frequency_cm-1": 285, "symmetry": "E (⊥ c)", "relative_intensity": 3, "raman_active": true, "kinetic_energy": "O 94%"}, {"frequency_cm-1": 286, "symmetry": "E (⊥ c)", "relative_intensity": 79, "raman_active": true, "kinetic_energy": "Mg 79%, O 20%"}, {"frequency_cm-1": 288, "symmetry": "A2", "relative_intensity": null, "raman_active": false, "kinetic_energy": "O 100%"}, {"frequency_cm-1": 289, "symmetry": "A1 (∥ c)", "relative_intensity": 61, "raman_active": true, "kinetic_energy": "Mg 80%, O 19%"}, {"frequency_cm-1": 296, "symmetry": "E (⊥ c)", "relative_intensity": 47, "raman_active": true, "kinetic_energy": "Mg 85%"}, {"frequency_cm-1": 308, "symmetry": "A1 (∥ c)", "relative_intensity": 4, "raman_active": true, "kinetic_energy": "Mg 81%"}, {"frequency_cm-1": 318, "symmetry": "E (⊥ c)", "relative_intensity": 0, "raman_active": true, "kinetic_energy": "O 94%"}, {"frequency_cm-1": 375, "symmetry": "E (⊥ c)", "relative_intensity": 8, "raman_active": true, "kinetic_energy": "O 64%, Te 32%"}, {"frequency_cm-1": 377, "symmetry": "A1 (∥ c)", "relative_intensity": 30, "raman_active": true, "kinetic_energy": "O 49%, Te 37%"}, {"frequency_cm-1": 378, "symmetry": "E (⊥ c)", "relative_intensity": 52, "raman_active": true, "kinetic_energy": "O 56%, Te 34%"}, {"frequency_cm-1": 395, "symmetry": "E (⊥ c)", "relative_intensity": 2, "raman_active": true, "kinetic_energy": "O 97%"}, {"frequency_cm-1": 408, "symmetry": "A1 (∥ c)", "relative_intensity": 2, "raman_active": true, "kinetic_energy": "O 99%"}, {"frequency_cm-1": 410, "symmetry": "E (⊥ c)", "relative_intensity": 4, "raman_active": true, "kinetic_energy": "O 99%"}, {"frequency_cm-1": 448, "symmetry": "A1 (∥ c)", "relative_intensity": 0, "raman_active": true, "kinetic_energy": "O 86%"}, {"frequency_cm-1": 468, "symmetry": "A1 (∥ c)", "relative_intensity": 0, "raman_active": true, "kinetic_energy": "O 89%"}, {"frequency_cm-1": 548, "symmetry": "E (⊥ c)", "relative_intensity": 0, "raman_active": true, "kinetic_energy": "O 100%", "motion": "stretches Te–O"}, {"frequency_cm-1": 598, "symmetry": "E (⊥ c)", "relative_intensity": 6, "raman_active": true, "kinetic_energy": "O 99%", "motion": "stretches Te–O"}, {"frequency_cm-1": 609, "symmetry": "E (⊥ c)", "relative_intensity": 2, "raman_active": true, "kinetic_energy": "O 90%", "motion": "stretches Te–O"}, {"frequency_cm-1": 638, "symmetry": "A1 (∥ c)", "relative_intensity": 53, "raman_active": true, "kinetic_energy": "O 90%", "motion": "stretches Te–O"}, {"frequency_cm-1": 643, "symmetry": "E (⊥ c)", "relative_intensity": 100, "raman_active": true, "kinetic_energy": "O 91%", "motion": "stretches Te–O"}, {"frequency_cm-1": 724, "symmetry": "A1 (∥ c)", "relative_intensity": 0, "raman_active": true, "kinetic_energy": "O 97%", "motion": "stretches Te–O"}, {"frequency_cm-1": 730, "symmetry": "A1 (∥ c)", "relative_intensity": 0, "raman_active": true, "kinetic_energy": "O 95%", "motion": "stretches Te–O"}, {"frequency_cm-1": 746, "symmetry": "A1 (∥ c)", "relative_intensity": 0, "raman_active": true, "kinetic_energy": "O 94%", "motion": "stretches Te–O"}]}, "ground_state": {"method": "r²SCAN", "program": "dft", "energy_above_hull_meV_per_atom": 5, "magnetic_order": "none"}, "notes_on_the_results": {"notes": ["The Born charges, as means over directions and each element's atoms, are 2.73 for Ba, 2.58 for Sr, 2.58 for Mg, 4.61 for Te and −2.10 for O. A line's dipole needn't follow from the mean Born charges, since their principal values run from −2.68 to −1.64 for O."]}, "run_times": {"this_property": ["r²SCAN DFPT Γ-point phonons, permittivity and Born charges with their ground state (20 atoms, 32 k-points, further k-points of its own for the field's response): 37 s on 16 vCPUs (AMD EPYC)."]}}